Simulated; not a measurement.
{"formula": "Na2PdIBr6", "space_group": "P1", "property": "effective masses", "method": {"name": "r²SCAN+rVV10 without spin–orbit coupling or phonons, as the bare bands' conductivity masses, averaged over each edge's carriers at 300 K", "program": "The DFT code and BoltzTraP2 26.3.1"}, "notes": ["A carrier's mass is the harmonic mean over directions.", "The distance to the next band is the least at one k-point, among the states within 0.1 eV of the edge.", "Spin–orbit coupling on its heavy atoms can change the masses markedly.", "The moments are held in their order, which a real crystal may have lost at 300 K. Another order, even of nearly the same energy, can halve or double a heavy mass.", "The remaining notes are on the crystal's structure and ground state.", "Without a U, the gap in r²SCAN+rVV10 of a compound with moments on an open d shell can be several times too narrow.", "r²SCAN+rVV10 can choose the wrong magnetic order, or give one to a crystal that really has none."], "caution": "Some of these results are doubtful; see the notes after them.", "values": {"electron_mass_mₑ": 4.9, "electron_masses_by_direction_mₑ": {"at 4° from [101]": 2.7, "at 25° from [011]": 6.3, "at 23° from [11−1]": 12}, "electron_density_of_states_mass_mₑ": 4.6, "effective_density_of_conduction_states_at_300_K_per_cm3": 2.4e+20, "distance_to_the_next_conduction_band_of_its_spin_eV": 0.17, "hole_mass_mₑ": 2.2, "hole_masses_by_direction_mₑ": {"at 20° from the normal to the ab plane": 1.9, "at 20° from a": 2.2, "at 25° from b": 2.7}, "hole_density_of_states_mass_mₑ": 2.1, "effective_density_of_valence_states_at_300_K_per_cm3": 7.4e+19, "distance_to_the_next_valence_band_of_its_spin_eV": 0.3}, "structure": {"cell": {"a": 6.89, "b": 7.298, "c": 7.976, "alpha": 106.29, "beta": 103.69, "gamma": 117.68}, "sites": [["Na", "1a", 0, 0, 0], ["Na", "1a", 0.3653, 0.9683, 0.5381], ["Pd", "1a", 0.0599, 0.3539, 0.5501], ["I", "1a", 0.5669, 0.3626, 0.052], ["Br", "1a", 0.1779, 0.7483, 0.7609], ["Br", "1a", 0.223, 0.4947, 0.3327], ["Br", "1a", 0.5209, 0.4881, 0.7641], ["Br", "1a", 0.6089, 0.2227, 0.3313], ["Br", "1a", 0.8847, 0.2044, 0.7614], ["Br", "1a", 0.9454, 0.9608, 0.3447]], "relaxed_in": "r²SCAN+rVV10", "starting_structure": "a calculated one from the Alexandria database"}, "ground_state": {"method": "r²SCAN+rVV10", "program": "dft", "energy_above_hull_meV_per_atom": 82, "magnetic_order": "antiferromagnetic", "kind_of_order_is_decided_in_this_method": false}, "notes_on_the_results": {"notes": ["The gap of these bands, 0.55 eV, is well under HSE06's, 1.31, so their edges may be other states than the real ones, or have other shapes.", "The magnetic cell is twice as large as the crystal's primitive cell. That folds the bands, so the next band can be the same one, brought from another wavevector.", "The remaining notes are on the crystal's structure and ground state.", "The magnetic order is undecided, since the lowest states are too close to rank with confidence."], "on_the_method": {"known_error": "We have no test on magnets or on bands as narrow as its electrons', whose masses depend strongly on the functional, and whose real carriers often hop as small polarons."}}, "run_times": {"this_property": ["r²SCAN+rVV10 single point with band energies, 5 runs (20 atoms, 90 k-points, spin-polarised): from 74 s (bands at 272 k-points) to 4.6 min (bands at 320 k-points) on 16 vCPUs, summing to 11 min.", "BoltzTraP2, band interpolation and Boltzmann transport (20 atoms, 10 bands, 564 irreducible k-points): 8 s on 4 vCPUs (AMD EPYC).", "Together these used 3.1 vCPU-hours."]}}